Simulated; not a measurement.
{"formula": "C4H9Li2MoNO9", "space_group": "C2/m", "property": "refractive index and optical absorption", "method": {"name": "r²SCAN+U+rVV10 by independent particles, moved to HSE06's gap, without excitons, local fields, phonons or spin–orbit coupling", "program": "dft", "known_error": "In our tests on 54 crystals with direct gaps over 1.2 eV, it missed the refractive index measured below the gap by 3% on average, while Abbe numbers were about a quarter too high, and absorption near the edge was often only half the measured."}, "notes": ["The onsets share the error of HSE06's gap. In our tests on 35 oxides of early transition metals to which it gave over 4 eV, HSE06's gap was always wider than the measured one, mostly an edge of absorption, by 1.0 eV on average.", "Coordinates of k are in the reciprocal axes of the conventional cell.", "The remaining notes are on the crystal's structure and ground state.", "In our tests on oxides, the gap in r²SCAN with a U missed measured ones by 0.5 eV on average, and was about as often too wide as too narrow."], "structure": {"cell": {"a": 12.812, "b": 14.209, "c": 5.093, "beta": 96.19}, "sites": [["Li", "4g", 0, 0.0993, 0], ["Li", "4h", 0, 0.217, 0.5], ["Mo", "4i", 0.1475, 0, 0.5429], ["C", "8j", 0.1524, 0.4129, 0.6642], ["C", "8j", 0.1569, 0.3724, 0.3907], ["O", "4i", 0.0962, 0, 0.8489], ["O", "8j", 0.0935, 0.2073, 0.8594], ["O", "8j", 0.0956, 0.0975, 0.3682], ["O", "8j", 0.0932, 0.3104, 0.3095], ["O", "8j", 0.2302, 0.4031, 0.2623], ["N", "4i", 0.2867, 0, 0.2934], ["H", "4i", 0.2498, 0, 0.1054], ["H", "8j", 0.071, 0.4209, 0.7065], ["H", "8j", 0.0997, 0.2474, 1.018], ["H", "8j", 0.161, 0.1771, 0.8516], ["H", "8j", 0.1873, 0.3599, 0.8018]], "relaxed_in": "r²SCAN+U+rVV10 (U = 2.7 eV on Mo)", "starting_structure": "a measured one from the Crystallography Open Database"}, "values": {"refractive_index_at_long_wavelengths": 1.74, "electronic_permittivity": 3.01, "refractive_index_at_589_nm": 1.76, "refractive_index_at_589_nm_by_polarisation": {"at 22° from a": 1.7, "along b": 1.79, "at 16° from c": 1.8}, "birefringence_at_long_wavelengths": 0.083, "birefringence_at_589_nm": 0.092, "abbe_number": 35, "onset_of_direct_absorption_at_1_per_μm_eV": 5.19, "onset_above_band_gap_eV": 0.01, "onset_of_direct_absorption_at_10_per_μm_eV": 5.49, "direct_absorption_at_589_nm_per_μm": 0, "efficiency_of_an_ideal_solar_cell_0.5_μm_thick_by_direct_absorption_percent": 0.0}, "ground_state": {"method": "r²SCAN+U+rVV10", "program": "dft", "energy_above_hull_meV_per_atom": 104, "magnetic_order": "none"}, "notes_on_the_results": {"notes": ["Every transition is moved up by 1.05 eV, which makes the least direct gap 5.19 eV, as in HSE06. That is also its band gap, to within 0.02 eV.", "The transition across r²SCAN+U+rVV10's least direct gap, at a point near k = (0, 0.45, 0), is weak: its Kane energy 2|p|²/m is 0.16 eV, as a mean over polarisations. The first transition at that point whose mean Kane energy is 1 eV or more lies 0.72 eV higher.", "Some polarisation reaches 1 per μm at 5.19 eV, and at 5.43 eV all of them do, a spread of 0.24 eV. The first polarisation lies at 14° from c and the last at 36° from a, 75° apart.", "Up to 12 eV, the mean ε₂, smoothed by 0.1 eV, has peaks of 3.2 at 6.0 eV, 1.7 at 7.6 eV, 1.9 at 8.3 eV and 3.7 at 9.9 eV."]}, "run_times": {"this_property": ["HSE06 single point with band energies (52 atoms, 12 k-points, bands at 5 k-points): 18 s on 16 vCPUs (AMD EPYC).", "r²SCAN+U+rVV10 single point with independent-particle optics (52 atoms, 90 k-points, 45-point k-mesh for the optics, 232 bands, k·p interpolation between the k-points): 32 s on 16 vCPUs (AMD EPYC).", "r²SCAN+U+rVV10 single point with independent-particle optics (52 atoms, 90 k-points, 1 k-point for the optics, 86 empty bands): 44 s on 16 vCPUs (Intel Xeon).", "Together these used 25 vCPU-minutes."]}}